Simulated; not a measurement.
{"formula": "SmAuSn", "space_group": "P6_3mc", "property": "Mössbauer parameters", "of": {"nucleus": "119Sn"}, "method": {"name": "r²SCAN", "program": "our DFT code", "known_error": "In our tests its isomer shifts missed 27 measured ones by 0.12 mm/s on average, and its splittings were typically a quarter off, and too large for tin(II)."}, "notes": ["The parameters are for atoms at rest. Velocities are for the γ ray of 23.87 keV. The splitting has the sign of eQVzz, for the excited level's tabulated quadrupole moment Q of −132 mb (Stone, IAEA, INDC(NDS)-0833, 2021).", "The isomer shift is against CaSnO₃ or SnO₂, from the density at the nucleus by a straight line that is fitted to the measured shifts of 27 sites. How well it ranks similar crystals hasn't been tested. Any hyperfine field from the 4f moments of Sm is left out.", "Spin–orbit coupling is left out, which can move the gradients at and beside Au and Sn. In our tests it moved some heavy elements' by next to nothing, and Bi's in Bi₂Se₃ by over half.", "The remaining notes are on the crystal's structure and ground state.", "A real form can lie above another if it is made at high pressure or temperature. DFT can also misrank two forms, as r²SCAN puts rutile above anatase, and hcp Co above bcc.", "Sm is calculated as trivalent, with its 4f electrons held in the core, so their moment and levels are left out. Its PAW file is pslibrary's, regenerated with an added f projector that was set by agreement with VASP.", "The ground state's values with spin–orbit coupling are our DFT code's without it, plus the changes that VASP finds in r²SCAN, since our DFT code can't add it with our PAW files that hold 4f electrons in the core."], "structure": {"cell": {"a": 4.712, "c": 7.588}, "sites": [["Sm", "2a", 0, 0, 0], ["Au", "2b", "1/3", "2/3", 0.1769], ["Sn", "2b", "1/3", "2/3", 0.775]], "relaxed_in": "r²SCAN", "starting_structure": "a calculated one from the Materials Project"}, "values": {"sites": {"Sn": {"isomer_shift_mm_per_s": 1.75, "quadrupole_splitting_mm_per_s": -0.71, "Vzz_1e21_V_per_m2": 8.54, "asymmetry": 0, "Vzz_axis": "along c (towards a neighbouring Au)"}}}, "ground_state": {"method": "r²SCAN", "program": "our DFT code", "energy_above_hull_meV_per_atom": 34, "magnetic_order_without_4f_moments": "none"}, "notes_on_the_results": {"notes": ["By Löwdin's projections, Sn's valence shell holds 1.43 s and 3.24 p electrons, of which the p orbital along the axis of Vzz holds 1.01 electrons, and the two across it 1.11 each on average. These counts move charge from anions to cations, so they compare only between sites with like neighbours, and to about 0.03 electron. In our tests an imbalance of under 0.2 electron followed the gradient poorly. In a few test crystals an s electron was worth about +3.6 mm/s of shift, and a p electron −0.4.", "The remaining notes are on the crystal's structure and ground state.", "The crystal lies 34 meV per atom above another structure of this formula, one from the Materials Project in space group F-43m."]}, "run_times": {"this_property": ["Our DFT code, r²SCAN single point with electric field gradients, 2 runs (6 atoms): 31 s (1,764 k-points) and 50 s (3,179 k-points) on 4 vCPUs (AMD EPYC).", "Our DFT code, r²SCAN single point (6 atoms, 847 k-points): 24 s on 4 vCPUs (AMD EPYC).", "Together these used 7.0 vCPU-minutes."]}}